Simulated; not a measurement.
{"formula": "CaAcPuO6", "space_group": "P-31c", "property": "band gap", "method": {"name": "HSE06, without phonons or spin–orbit coupling", "program": "dft", "known_error": "We have no test on such magnets, and in our tests on four magnetic dioxides of actinides HSE06 missed the measured gap by 0.3 eV on average."}, "notes": ["HSE06's band edges were sought on its k-mesh, at points where the ground state's bands lie at or near their edges, and where its own levels pointed to a narrower gap. So a place that symmetry doesn't fix is usually taken from those bands, and is only rough.", "Spin–orbit coupling, which is left out, splits a partly filled f shell, and may change this gap markedly.", "Coordinates of k are in the reciprocal axes of the conventional cell.", "The remaining notes are on the crystal's structure and ground state.", "A partly filled 5f shell has several states in r²SCAN, and a calculation can end in one that is up to 0.1 eV per atom above the lowest, with another gap and another ranking of the magnetic orders.", "r²SCAN puts the filled 5f levels of plutonium too high and the empty ones too low, so the real gap may be much wider than r²SCAN's, as it was by 1.5 to 2 eV in our tests of three dioxides.", "r²SCAN can choose the wrong magnetic order, or give one to a crystal that really has none."], "caution": "The crystal's structure or ground state is in some doubt; see the notes after the results.", "structure": {"cell": {"a": 5.776, "c": 10.197}, "sites": [["Ca", "2c", "1/3", "2/3", 0.25], ["Ac", "2b", 0, 0, 0], ["Pu", "2d", "2/3", "1/3", 0.25], ["O", "12i", 0.0419, 0.3813, 0.6413]], "relaxed_in": "r²SCAN", "starting_structure": "a calculated one from the Alexandria database"}, "values": {"band_gap_eV": 3.2, "gap_type": "indirect", "valence_top_at": "Γ", "conduction_bottom_at": "near k = (0.31, 0, 0)", "least_direct_gap_eV": 3.23, "least_direct_gap_at": "Γ", "band_gap_with_spin_orbit_eV": null}, "ground_state": {"method": "r²SCAN", "program": "dft", "energy_above_hull_meV_per_atom": 2, "band_gap_eV": 2.08, "band_gap_with_spin_orbit_eV": 1.6, "magnetic_order": "antiferromagnetic", "kind_of_order_is_decided_in_this_method": false}, "notes_on_the_results": {"notes": ["HSE06 with spin–orbit coupling isn't set up here for magnets. The change that the coupling makes in r²SCAN would leave a gap of 2.72 eV, but what it does to this partly filled shell there needn't hold in HSE06.", "The remaining notes are on the crystal's structure and ground state.", "The ground state's moments on plutonium are the spins alone, without the orbital moments that spin–orbit coupling brings. The real moments on plutonium, and their order, may be quite different, or they may vanish.", "The magnetic order is undecided, since the lowest states are too close to rank with confidence.", "The gap depends on the order: in r²SCAN and on the same k-points, another state, with a net moment of 1.0 μB per formula unit, has a gap that is 0.06 eV narrower."]}, "run_times": {"this_property": ["HSE06 single point with band energies, 2 runs (18 atoms, 32 k-points, bands at 1 k-point, spin-polarised): 3.1 to 4.5 min each on 32 vCPUs (Intel Xeon).", "PBEsol+U single point, 2 runs (18 atoms, 12 k-points, spin-polarised): 30 to 32 s each on 4 vCPUs (Intel Xeon).", "PBEsol+U search for the lowest filling of the orbitals (18 atoms, 12 k-points, spin-polarised, light settings): 83 s on 4 vCPUs (Intel Xeon).", "Together these used 4.2 vCPU-hours."]}}